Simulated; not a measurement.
{"formula": "Mg3Pd12Zn", "space_group": "P4/mmm", "property": "Bader charges", "method": {"name": "r²SCAN, with Bader's analysis of the density", "program": "our DFT code", "known_error": "In our tests on over 100 crystals, our DFT code's and VASP's mean charges of an element differed by 0.01 e in the median, and by about 0.3 e at most, in perchlorates, where our DFT code's match a calculation with all the electrons."}, "notes": ["Sites are numbered by element in the order of the structure's list, and are given only where an element's atoms differ by 0.05 e or more.", "A Bader charge is not an oxidation state: in a salt it's usually smaller, and in an alloy it also counts how the atoms share the space.", "Our own script averages the atoms' charges, and gives any maximum of the density on a bond between two like atoms of a non-metal or metalloid to those atoms.", "Electrons between the atoms, as in an electride, count as an atom's unless the density has a maximum there."], "structure": {"cell": {"a": 3.917, "c": 15.667}, "sites": [["Mg", "1a", 0, 0, 0], ["Mg", "2g", 0, 0, 0.2527], ["Pd", "1c", 0.5, 0.5, 0], ["Pd", "1d", 0.5, 0.5, 0.5], ["Pd", "2h", 0.5, 0.5, 0.252], ["Pd", "4i", 0, 0.5, 0.1262], ["Pd", "4i", 0, 0.5, 0.3788], ["Zn", "1b", 0, 0, 0.5]], "relaxed_in": "r²SCAN", "starting_structure": "a calculated one from the Alexandria database"}, "values": {"mean_charges_e": {"Mg": 1.62, "Pd": -0.45, "Zn": 0.58}, "charges_of_unlike_sites_e": {"Pd1": -0.55, "Pd2": -0.18, "Pd3": -0.55, "Pd4": -0.53, "Pd5": -0.37}, "mean_basin_volumes_Å3": {"Mg": 5.3, "Pd": 17.8, "Zn": 11.2}}, "ground_state": {"method": "r²SCAN", "program": "our DFT code", "energy_above_hull_meV_per_atom": 22, "magnetic_order": "none"}, "run_times": {"this_property": ["Our DFT code, r²SCAN single point with Bader charges (16 atoms, 864 k-points): 22 s on 16 vCPUs (AMD EPYC)."]}}